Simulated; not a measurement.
{"formula": "BiGaTe", "space_group": "Cm", "property": "second-order optical susceptibility", "method": {"name": "r²SCAN perturbation theory to third order, for the electrons at low frequency with the ions held, on the structure from r²SCAN+rVV10", "program": "The DFT code, with our own scripts for the figures over directions", "known_error": "In our tests on CdTe, ZnGeP₂, GaAs and ZnO, whose gaps in r²SCAN are under 1.5 eV, the largest entries were 1.2, 1.2, 1.35 and 3.2 times those measured with infrared light (ZnO's by Zu et al., arXiv:2304.14532), and a smaller entry was far rougher."}, "notes": ["The response has local fields but no excitons, and keeps r²SCAN's own gap, which is about 1.3 eV on its k-mesh, though a mesh can miss the band edges.", "d is half of χ⁽²⁾, in Voigt's notation with x along a, y along b and z normal to both. Symmetry, and Kleinman's at low frequency, gives the entries that aren't listed, and all change sign in the inverted crystal.", "A powder's d is Kurtz and Perry's root mean square over orientations, which ignores phase matching. The largest d is a size, without its sign.", "If spin–orbit coupling, which this response leaves out, makes the real gap narrower than r²SCAN's is without it, the electrons' response is probably larger, and if it closes or inverts the gap these values don't hold.", "Where a cation has a lone pair, as Pb, Bi and Sn can, r²SCAN can greatly overstate the polar distortion, as it did in PbTiO₃ and Sn₂P₂S₆.", "The tests that give the known error had no compound of Bi.", "The remaining notes are on the crystal's structure and ground state.", "The ground state's two gaps alone don't show whether spin–orbit coupling has inverted the bands.", "Without spin–orbit coupling, the gap in r²SCAN+rVV10 of a compound of Pb, Bi or Po can be far wider than the real one, as it is in PbTe and Bi₂Te₃.", "With spin–orbit coupling a gap in r²SCAN+rVV10 is usually too narrow, unless the bands are inverted, so it needn't be nearer the real one than the gap without."], "structure": {"cell": {"a": 16.307, "b": 4.151, "c": 6.856, "beta": 115.49}, "sites": [["Bi", "2a", 0, 0, 0], ["Bi", "2a", 0.4931, 0, 0.678], ["Ga", "2a", 0.1836, 0, 0.2512], ["Ga", "2a", 0.674, 0, 0.7872], ["Te", "2a", 0.2502, 0, 0.6809], ["Te", "2a", 0.7798, 0, 0.2101]], "relaxed_in": "r²SCAN+rVV10", "starting_structure": "a calculated one from the Alexandria database"}, "values": {"powder_d_pm_per_V": 39.9, "largest_d_with_pump_and_harmonic_polarised_alike_pm_per_V": 63.6, "light_polarised_for_that_d": "at θ = 71° from z and φ = 118° from x", "d_pm_per_V": {"d12": 47.0, "d11": -36.0, "d32": -34.3, "d13": -15.5, "d31": -12.1, "d33": 11.5}, "refractive_indices_for_light_polarised": {"at θ = 48° from z and φ = 180° from x": 2.962, "at θ = 42° from z and φ = 0° from x": 2.972, "along b": 3.43}, "miller_ratio_pm_per_V": 0.059}, "ground_state": {"method": "r²SCAN+rVV10", "program": "dft", "energy_above_hull_meV_per_atom": 52, "magnetic_order": "none"}, "notes_on_the_results": {"notes": ["Miller's ratio is the powder's d over the cube of the mean linear susceptibility. The run bounds its own numerical error at 0.01 pm/V in an entry of d."]}, "run_times": {"this_property": ["r²SCAN DFPT Raman tensors and χ⁽²⁾ with their ground state (6 atoms, 48 k-points, 972-point k-mesh for the density and further k-points of its own for the field's response): 41 min on 16 vCPUs (Intel Xeon)."]}}